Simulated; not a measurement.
{"formula": "SrFe(PO4)2", "space_group": "P-1", "property": "relaxed structure and formation energy", "method": {"name": "r²SCAN+U (U = 2.5 eV on Fe)", "program": "dft", "known_error": "On oxides and halides with a U in our tests, it missed measured formation enthalpies by 0.03 eV per atom and volumes by 1% on average. Its competing phases and elements may have used any of our builds. Put on one zero, their energies agreed within 0.13 meV per atom in nine of ten, but about one magnetic run in fifty ended in another state."}, "notes": ["A learned potential took the relaxation's first steps, and DFT finished it. No distortion of lower symmetry was looked for, except any that an order of spins or orbitals brings, so the crystal may be unstable against one.", "The hull is built from a list of measured and predicted phases of these elements, in the same method. Most of those were relaxed by a learned potential and then loosely by DFT, which in a few left the potential's cell as it was.", "The energies of the metals with a U, and of O₂, F₂ and Cl₂, each have a shift that is fitted to measured formation enthalpies.", "A label such as P1 counts that element's sites, in the structure's order.", "The formation energy is relative to fcc Sr (ferromagnetic in r²SCAN, unlike the real metal; the moments lower that metal by about 8 meV per Sr atom), Fe's fitted energy, black P (measured enthalpies usually start from red P or else from white P, which lies higher) and O₂'s fitted energy.", "Its gap is called direct or indirect in the zone of the magnetic cell, which is twice as large as the crystal's primitive cell and folds its bands.", "In our tests on oxides, the gap in r²SCAN with a U missed measured ones by 0.5 eV on average, and was about as often too wide as too narrow.", "r²SCAN+U can choose the wrong magnetic order, or give one to a crystal that really has none."], "caution": "Some of these results are doubtful; see the notes after them.", "structure": {"cell": {"a": 5.347, "b": 7.047, "c": 9.115, "alpha": 109.28, "beta": 99.78, "gamma": 97.86}, "sites": [["Sr", "2i", 0.2425, 0.1932, 0.4335], ["Fe", "2i", 0.1608, 0.8387, 0.0499], ["P", "2i", 0.1079, 0.5696, 0.2631], ["P", "2i", 0.3502, 0.0345, 0.8026], ["O", "2i", 0.0684, 0.4003, 0.1021], ["O", "2i", 0.1014, 0.4715, 0.6468], ["O", "2i", 0.1158, 0.9659, 0.8711], ["O", "2i", 0.1222, 0.7799, 0.2475], ["O", "2i", 0.2468, 0.0052, 0.6289], ["O", "2i", 0.3429, 0.559, 0.3811], ["O", "2i", 0.4395, 0.0963, 0.1876], ["O", "2i", 0.4974, 0.7506, 0.0832]], "relaxed_in": "r²SCAN+U (U = 2.5 eV on Fe)", "before_relaxation": {"source": "a calculated one from the Alexandria database", "space_group": "P-1", "cell": {"a": 5.469, "b": 7.161, "c": 9.205, "alpha": 109.51, "beta": 100.11, "gamma": 98.09}, "sites": [["Sr", "2i", 0.2419, 0.2024, 0.4382], ["Fe", "2i", 0.1589, 0.8389, 0.0508], ["P", "2i", 0.1117, 0.5701, 0.2662], ["P", "2i", 0.3491, 0.0394, 0.8056], ["O", "2i", 0.0636, 0.3994, 0.1035], ["O", "2i", 0.096, 0.4633, 0.6448], ["O", "2i", 0.1199, 0.9704, 0.875], ["O", "2i", 0.1313, 0.778, 0.2466], ["O", "2i", 0.2382, 0.0173, 0.6348], ["O", "2i", 0.3507, 0.5603, 0.379], ["O", "2i", 0.4442, 0.0925, 0.193], ["O", "2i", 0.4923, 0.7503, 0.0748]]}}, "values": {"formation_energy_eV_per_atom": -2.396, "energy_above_hull_meV_per_atom": 136, "band_gap_eV": 0.25, "gap_is_direct": false, "least_direct_gap_eV": 0.26, "density_g_per_cm3": 3.54, "volume_Å3_per_atom": 13.02, "magnetic_order": "antiferromagnetic", "kind_of_order_is_decided_in_this_method": true, "net_moment_μB_per_formula_unit": 0.0, "dimensions_of_bonding": 3, "is_polar": false, "nearest_neighbours_Å": {"P–O": 1.51, "Fe–O": 1.89, "Sr–O": 2.55}, "neighbours": {"Sr": "10 O (8 at 2.55 to 2.86 and 2 at 3.28 to 3.37 Å) [2 more O at 3.74 to 3.80 Å]", "Fe": "6 O at 1.89 to 2.21 Å [FeO₆ octahedron, uneven bonds, angles 72 to 113°]", "P1 and P2": "4 O at 1.51 to 1.58 Å", "O1 and O8": "1 P at 1.51 to 1.54 Å and 1 Fe at 1.89 to 1.99 Å (P–O–Fe 95 to 145°)", "O2": "1 P at 1.55 Å and 1 Sr at 2.56 Å", "O3": "1 P at 1.58 Å, 2 Fe at 2.10 and 2.21 Å and 1 Sr at 2.86 Å", "O4 and O7": "1 P at 1.53 to 1.56 Å, 1 Fe at 2.01 to 2.05 Å (P–O–Fe 92 to 125°) and 1 Sr at 2.57 to 2.76 Å", "O5": "1 P at 1.52 Å and 3 Sr (1 at 2.55, 1 at 2.66 and 1 at 3.28 Å)", "O6": "1 P at 1.54 Å and 2 Sr at 2.56 and 2.77 Å"}, "shortest_distances_of_other_pairs_Å": {"Fe–Fe": 3.29, "Sr–P": 3.36, "Sr–Fe": 3.47}, "lowest_mixture_of_other_formulas": [{"formula": "SrFe2(P2O7)2", "space_group": "P-1", "share_of_atoms": 0.35, "formation_energy_eV_per_atom": -2.492, "structure_is_from": "the Materials Project"}, {"formula": "SrFe3O(PO4)3", "space_group": "P2_1/m", "share_of_atoms": 0.333, "formation_energy_eV_per_atom": -2.405, "structure_is_from": "the Materials Project"}, {"formula": "Sr2P2O7", "space_group": "Pnma", "share_of_atoms": 0.275, "formation_energy_eV_per_atom": -3.117, "structure_is_from": "the Materials Project"}, {"formula": "O2", "share_of_atoms": 0.042}], "energy_above_that_mixture_meV_per_atom": 136}, "notes_on_the_results": {"notes": ["Through its 10 O, Sr shares a face with 1 Fe, edges with 4 Sr and 3 P, and corners with 2 Sr, 1 Fe and 4 P. Through its 6 O, Fe shares a face with 1 Sr, edges with 1 Fe and 1 P, and corners with 1 Sr and 4 P. Through its 4 O, P1 shares an edge with 1 Sr, and corners with 3 Sr and 2 Fe. Through its 4 O, P2 shares edges with 2 Sr and 1 Fe, and corners with 1 Sr and 2 Fe.", "No other structure of this formula was found to lie lower.", "Occupations of the d shells' natural orbitals, out of 1 for each spin, with U = 2.5 eV on Fe: Fe, majority 1.00 × 3, 0.99, 0.98 and minority 0.28, 0.22, 0.11, 0.09, 0.07.", "The electrons with a U may settle in several states, and this is the lowest that a search found in this cell."]}, "run_times": {"relaxation_and_ground_state": ["The learned potential PET-OMat, first guess at the structure, which DFT may not use (24 atoms): 14 s on 4 vCPUs (AMD EPYC).", "r²SCAN+U single point, 27 runs: from 10 s (24 atoms, 30 k-points, spin-polarised) to 70 s (48 atoms, 90 k-points, spin-polarised) on 16 vCPUs (AMD EPYC), summing to 13 min.", "r²SCAN+U search for the lowest filling of the orbitals (24 atoms, 12 k-points, spin-polarised, light settings): 71 s on 4 vCPUs (AMD EPYC).", "r²SCAN+U search for the lowest filling of the orbitals (48 atoms, 6 k-points, spin-polarised, light settings): 23 s on 16 vCPUs (AMD EPYC).", "r²SCAN+U relaxation, 8 runs: from 59 s (24 atoms, 140 k-points, 13 steps) to 4.0 min (48 atoms, 72 k-points, spin-polarised, 11 steps) on 16 vCPUs, summing to 15 min.", "r²SCAN+U single point with band energies, 3 runs (48 atoms, 90 k-points, spin-polarised): from 83 s (bands at 15 k-points) to 2.8 min (bands at 156 k-points) on 16 vCPUs (AMD EPYC), summing to 6.3 min.", "Together these used 9.2 vCPU-hours."]}}